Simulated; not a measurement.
{"formula": "LaPtGa3", "space_group": "I-4m2", "property": "relaxed structure and formation energy", "method": {"name": "r²SCAN", "program": "our DFT code", "known_error": "On alloys and other crystals with few anions or none in our tests, it missed measured formation enthalpies by 0.05 eV per atom and volumes by 1.5% on average. Its competing phases and elements may have used any of our builds. Put on one zero, their energies agreed within 0.13 meV per atom in nine of ten, but about one magnetic run in fifty ended in another state."}, "notes": ["A learned potential took the relaxation's first steps, and DFT finished it. No distortion of lower symmetry was looked for, except any that an order of spins or orbitals brings, so the crystal may be unstable against one.", "The values with spin–orbit coupling rest on a further run, with no atom moved. All the others leave it out. In our tests on six compounds, our DFT code and VASP differed by 0.01 eV per atom on average in the coupling's effect on the formation energy.", "The hull is built from a list of measured and predicted phases of these elements, in the same method. Most of those were relaxed by a learned potential and then loosely by DFT, which in a few left the potential's cell as it was.", "In our tests the cohesive energies of 22 transition metals missed by 0.4 eV per atom on average, and a compound carries its elements' errors in proportion.", "The states at the Fermi level are averaged over about 0.1 eV.", "A label such as Ga1 counts that element's sites, in the structure's order.", "The formation energy is relative to double hcp La, fcc Pt and α-Ga.", "The relaxed crystal is itself among the listed phases, one from the Materials Project."], "values": {"formation_energy_eV_per_atom": -0.83, "energy_above_hull_meV_per_atom": 92, "cohesive_energy_eV_per_atom": 4.46, "band_gap_eV": 0.0, "states_at_fermi_level_per_eV_per_atom": 0.4, "unenhanced_sommerfeld_coefficient_mJ_per_K2_per_mol_of_atoms": 0.93, "density_g_per_cm3": 9.19, "volume_Å3_per_atom": 19.62, "magnetic_order": "none", "formation_energy_with_spin_orbit_eV_per_atom": -0.819, "band_gap_with_spin_orbit_eV": 0.0, "states_at_fermi_level_with_spin_orbit_per_eV_per_atom": 0.4, "dimensions_of_bonding": 3, "is_polar": false, "nearest_neighbours_Å": {"Ga–Ga": 2.52, "Pt–Ga": 2.56, "La–Ga": 3.29}, "neighbours": {"La": "12 Ga (8 at 3.29 and 4 at 3.42 Å) and 4 Pt at 3.42 Å", "Pt": "8 Ga (4 at 2.56 and 4 at 3.04 Å) and 4 La at 3.42 Å [distorted cuboctahedron]", "Ga1": "4 Ga at 2.56 Å, 4 Pt at 3.04 Å and 4 La at 3.42 Å [distorted cuboctahedron]", "Ga2": "3 Ga (1 at 2.52 and 2 at 2.56 Å), 2 Pt at 2.56 Å and 4 La at 3.29 Å"}, "lowest_mixture_of_other_formulas": [{"formula": "La2Pt3Ga5", "space_group": "Ibam", "share_of_atoms": 0.5, "formation_energy_eV_per_atom": -1.019, "structure_is_from": "Alexandria"}, {"formula": "La2PtGa7", "space_group": "P4mm", "share_of_atoms": 0.5, "formation_energy_eV_per_atom": -0.766, "structure_is_by_analogy": true}], "energy_above_that_mixture_meV_per_atom": 63}, "structure": {"cell": {"a": 4.298, "c": 10.621}, "sites": [["La", "2a", 0, 0, 0], ["Pt", "2c", 0, 0.5, 0.25], ["Ga", "2d", 0, 0.5, 0.75], ["Ga", "4e", 0, 0, 0.3812]], "relaxed_in": "r²SCAN", "before_relaxation": {"source": "a calculated one from the Materials Project", "space_group": "I-4m2", "cell": {"a": 4.307, "c": 10.569}, "sites": [["La", "2a", 0, 0, 0], ["Pt", "2c", 0, 0.5, 0.25], ["Ga", "2d", 0, 0.5, 0.75], ["Ga", "4e", 0, 0, 0.3808]]}}, "notes_on_the_results": {"notes": ["The crystal lies 92 meV per atom above another structure of this formula, one built by analogy in space group Cmcm. That structure has a formation energy of −0.922 eV per atom and 19.8 Å³ per atom, and is listed with 10 atoms in its primitive cell. On its own mesh of k-points, that structure's gap is zero in r²SCAN.", "No lower state came from starting with parallel or opposed spins."]}, "run_times": {"relaxation_and_ground_state": ["The learned potential PET-MAD, first guess at the structure, which DFT may not use (5 atoms): 13 s on 4 vCPUs (AMD EPYC).", "Our DFT code, r²SCAN single point, 10 runs: from 7 s (5 atoms, 400 k-points, light settings) to 27 s (10 atoms, 200 k-points, spin-polarised, light settings) on 4 vCPUs (AMD EPYC), summing to 2.1 min.", "Our DFT code, r²SCAN single point (10 atoms, 256 k-points, spin-polarised, light settings): 21 s on 16 vCPUs (AMD EPYC).", "Our DFT code, r²SCAN relaxation (5 atoms, 400 k-points, 5 steps): 11 s on 4 vCPUs (AMD EPYC).", "Our DFT code, r²SCAN single point with band energies (5 atoms, 512 k-points, bands at 199 k-points): 18 s on 4 vCPUs (AMD EPYC).", "Our DFT code, r²SCAN single point with density of states (5 atoms, 243 k-points, 1,944-point k-mesh for the density of states): 15 s on 4 vCPUs (AMD EPYC).", "Our DFT code, r²SCAN+SOC single point with density of states (5 atoms, 243 k-points, 1,944-point k-mesh for the density of states): 18 s on 16 vCPUs (AMD EPYC).", "Together these used 23 vCPU-minutes."]}}